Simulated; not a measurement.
{"formula": "K2FeF5·H2O", "space_group": "C2/c", "property": "Bader charges", "method": {"name": "r²SCAN+U (U = 2.5 eV on Fe), with Bader's analysis of the density", "program": "our DFT code", "known_error": "In our tests on over 100 crystals, our DFT code's and VASP's mean charges of an element differed by 0.01 e in the median, and by about 0.3 e at most, in perchlorates, where our DFT code's match a calculation with all the electrons."}, "notes": ["A Bader charge is not an oxidation state: in a salt it's usually smaller, and in an alloy it also counts how the atoms share the space.", "Our own script averages the atoms' charges, and gives any maximum of the density on a bond between two like atoms of a non-metal or metalloid to those atoms.", "The remaining notes are on the crystal's structure and ground state.", "In our tests on five chlorides and bromides, the gap in r²SCAN with a U was up to 1.5 eV too narrow. We have tested no fluoride, whose gap may be several eV too narrow.", "r²SCAN+U can choose the wrong magnetic order, or give one to a crystal that really has none."], "structure": {"cell": {"a": 9.714, "b": 7.879, "c": 7.868, "beta": 97.92}, "sites": [["K", "8f", 0.2027, 0.004, 0.0381], ["Fe", "4e", 0, 0.2958, 0.25], ["O", "4e", 0, 0.5581, 0.25], ["H", "8f", 0.0293, 0.3729, 0.6564], ["F", "4e", 0, 0.0512, 0.25], ["F", "8f", 0.0793, 0.2959, 0.4911], ["F", "8f", 0.1843, 0.3063, 0.1871]], "relaxed_in": "r²SCAN+U (U = 2.5 eV on Fe)", "starting_structure": "a calculated one from the Materials Project"}, "values": {"mean_charges_e": {"K": 0.9, "Fe": 2.12, "O": -1.31, "H": 0.67, "F": -0.79}, "mean_basin_volumes_Å3": {"K": 19.4, "Fe": 7.2, "O": 17.7, "H": 1.5, "F": 16.3}}, "ground_state": {"method": "r²SCAN+U", "program": "our DFT code", "energy_above_hull_meV_per_atom": 2, "magnetic_order": "antiferromagnetic"}, "run_times": {"this_property": ["Our DFT code, r²SCAN+U single point with Bader charges (22 atoms, 147 k-points, spin-polarised): 48 s on 16 vCPUs (AMD EPYC)."]}}